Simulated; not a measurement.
{"formula": "AgGaSnTe4", "space_group": "I-4", "property": "second-order optical susceptibility", "method": {"name": "r²SCAN perturbation theory to third order, for the electrons at low frequency with the ions held, on the structure from r²SCAN+rVV10", "program": "The DFT code, with our own scripts for the figures over directions", "known_error": "In our tests on CdTe, ZnGeP₂, GaAs and ZnO, whose gaps in r²SCAN are under 1.5 eV, the largest entries were 1.2, 1.2, 1.35 and 3.2 times those measured with infrared light (ZnO's by Zu et al., arXiv:2304.14532), and a smaller entry was far rougher."}, "notes": ["The response has local fields but no excitons, and keeps r²SCAN's own gap, which is about 0.8 eV on its k-mesh, though a mesh can miss the band edges.", "d is half of χ⁽²⁾, in Voigt's notation with x, y and z along a, b and c. Symmetry, and Kleinman's at low frequency, gives the entries that aren't listed, and all change sign in the inverted crystal.", "A powder's d is Kurtz and Perry's root mean square over orientations, which ignores phase matching. The largest d is a size, without its sign.", "The values leave out spin–orbit coupling.", "The remaining notes are on the crystal's structure and ground state.", "r²SCAN+rVV10 puts Cu's and Ag's filled d levels too high, so such a compound's gap is typically 0.6 to 1.1 eV too narrow, and can close.", "With spin–orbit coupling a gap in r²SCAN+rVV10 is usually too narrow, so it needn't be nearer the real one than the gap without."], "structure": {"cell": {"a": 6.221, "c": 11.883}, "sites": [["Ag", "2a", 0, 0, 0], ["Ga", "2c", 0, 0.5, 0.25], ["Sn", "2b", 0, 0, 0.5], ["Te", "8g", 0.2374, 0.2626, 0.6422]], "relaxed_in": "r²SCAN+rVV10", "starting_structure": "a guess, made by putting other elements into another crystal's structure, and relaxing or resizing it with learned potentials"}, "values": {"powder_d_pm_per_V": 171, "largest_d_with_pump_and_harmonic_polarised_alike_pm_per_V": 233, "light_polarised_for_that_d": "at θ = 55° from z and φ = −36° from x", "d_pm_per_V": {"d14": 192, "d31": -60.9}, "refractive_indices_for_light_polarised": {"across c": 3.226, "along c": 3.291}, "miller_ratio_pm_per_V": 0.196}, "ground_state": {"method": "r²SCAN+rVV10", "program": "dft", "energy_above_hull_meV_per_atom": 11, "magnetic_order": "none"}, "notes_on_the_results": {"notes": ["Miller's ratio is the powder's d over the cube of the mean linear susceptibility. The run bounds its own numerical error at 0.10 pm/V in an entry of d."]}, "run_times": {"this_property": ["r²SCAN DFPT Raman tensors and χ⁽²⁾ with their ground state (7 atoms, 4×4×4 k-mesh, 8×8×8 k-mesh for the density and further k-points of its own for the field's response): 5.5 min on 16 vCPUs (AMD EPYC)."]}}